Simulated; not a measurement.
{"film": "amorphous Al–Sn–Zn oxide (Al:Sn:Zn = 1:2:4)", "defect": "one added H", "series": "Added H atoms in amorphous Al–Sn–Zn oxide (Al:Sn:Zn = 1:2:4), from site to site", "method": "Plane-wave PAW DFT in our DFT code, at the one k-point (¼, ¼, ¼) and at the film's own fixed lattice. r²SCAN found the structures, with the middle of a smooth cutoff at 330 eV in the searches and then at 540 eV. HSE06, DD-PBE0 and HISS are single points at those structures, at 510 eV. DD-PBE0 has 1/ε∞ = 0.287 of exact exchange, by the film's calculated ε∞, and HISS is a double range-separated hybrid. An even number of electrons was relaxed without spin, and then tested for a lower magnetic state in r²SCAN, but in the hybrids only at saddles with a narrow gap. \"HSE06, relaxed\" is no single point, but has each structure converged again in HSE06. At each charge DFT relaxed starting structures about the site, and for a full shell that stayed there a learned potential proposed more. The lowest form at the site was taken, which needn't be the lowest in the cell. Where hops were searched, it then settled, step by step, into any lower minimum that it reaches with its electrons kept, either over less than 0.2 eV or, if that minimum is no hop away, by a way no higher than its lowest hop. Values are for the settled form unless they say otherwise. H was searched throughout one sphere, of radius 3.5 Å about an O, so its forms lie at different places. At +1 it's a hydroxyl. At −1 it was searched as H⁻ on metal, and separately as a hydroxyl beside two electrons that metals trap within 4.2 Å of the H, and a level takes the lower of those in each method unless it says otherwise. That second search mostly began by drawing two metals together as the O between them made way, or by making room for a lone pair on any Sn, Sb or Ge. It had no learned potential, hops or settling, so how fast its form arises is unknown, and charge 0 wasn't started from it. A formation energy has the Fermi level at the conduction edge, counts O from ½O₂ and H from ½H₂ at rest, and has Kumagai and Oba's correction for a charge's images. A level (q/q′) is the Fermi level at which those charges tie. Levels are counted from the same method's conduction edge in the perfect cell, with its atoms at rest, so a negative one is in the gap and a positive one in the band. That edge is at Γ, from a 2×2×2 mesh. Electrons that spread over more than a quarter of the atoms are the band's, and give no value. Atoms' shares and charges, lengths and harmonic wavenumbers are r²SCAN's. A free energy adds the ideal gas and three modes for each atom that comes or goes, and no other change in the film's vibrations or edges. To see whether the glass itself had relaxed, each full shell's form was undone, with any missing O put back in the best of up to 25 holes. A form one hop away wasn't, and may include such a gain. It's the end of one of the lowest few hops, and others may end lower. A metal counts as bonded to O and to H within 2.35 and 2.2 Å for Al, 2.6 and 2.35 Å for Sn and 2.5 and 2.25 Å for Zn. A bond to O is broken or made if it passes that by 0.15 Å on both sides. Coordinates are in Å from the O, the vacant site, the H or the middle of two H.", "film's_making": "The film is modelled by 6 cubic and periodic cells of 165 atoms, with no surface and no hydrogen of their own. They're fully oxidised (Al at +3, Sn at +4, Zn at +2), so no cation dopes them, and they have no carriers. A learned potential cooled each from a melt, at 30 K/ps from 1,900 to 700 K, at no pressure. Its cations began mixed at random, and cells so small can't show whether they would separate. r²SCAN relaxed the cells to zero pressure, though a cube keeps a shear stress, mostly of 1 to 2 GPa, and aged them: it put a vacancy (neutral, and +2) or a proton at each O, or a hydride beside each metal atom, relaxed, undid that and relaxed again, and kept forms that were over 0.04 eV lower with no O–O or metal–metal bond. A wider search can still find lower ones. A sputtered or ALD film isn't made so, and its structure may differ.", "known_errors": "A random sample of defects was repeated, across some tens of amorphous oxides of In or Sn with various other cations. At the same structures, 34 r²SCAN levels differed in VASP by 0.03 eV, and 70 formation energies by 0.05 (root mean squares; 2 and 4% of the gap). From each method's conduction edge, 136 levels lay on average 0.53 eV higher in r²SCAN than in the RPA with G₀W₀'s edge, and 0.38 higher in HSE06 (20 and 14% of G₀W₀'s gap). DD-PBE0's and HISS's differed from the RPA's by 2 and 4% of it (root mean squares), though their gaps are 19 and 23% wider. None of those was a one-electron level, or that of a hydroxyl's own search. At 16 sites in ten oxides with other cations than In, Ga and Zn, about 50% more starts were added to r²SCAN's search for a hydroxyl at −1. Fourteen kept their energy within 0.05 eV. One came out 0.09 eV higher, and one 0.74 lower, which lowers its level by about a third of r²SCAN's gap. The following tests are of the same methods in amorphous In–Ga–Zn oxides. At 34 sites r²SCAN's search was repeated with twice the effort and another seed. Of their 60 forms, 49 kept their energy within 0.05 eV. Seven came out lower, by up to 0.4 eV (about 30% of r²SCAN's gap), and four higher, by up to 0.75. Forms in five compositions were relaxed again in cells eight times as large, in r²SCAN at the lower cutoff and with no new search. Some bare vacancies then gave their electrons to the band, and fell by 0.4 to 1.5 eV (30% of r²SCAN's gap or more), so the small cell can hold forms that a film wouldn't. They were all three neutral ones whose filled level lay within 0.3 eV of the conduction edge, three of 13 from there to 0.7, and seven of nine at +1 within 0.6, but none of 13 deeper forms. With electrons kept at the defect, 39 levels moved by 0.05 eV (root mean square; 4% of that gap), and 81 formation energies by 0.06, but 20 others, in which more than five atoms move over 0.5 Å, by 0.18 (15%). Those tests were made before the hydroxyl was searched at −1. With about twice the starts its energy stayed within 0.05 eV at 17 of 24 sites, fell at six, by up to 0.3 eV (about 25% of r²SCAN's gap), and rose at one, by 0.4. A site then also starts from the whole cell's other minima, which lowered about one in eight, by a median of 0.3 eV and up to 1.2. Others may be missed by as much. In cells eight times as large, 20 forms with two electrons trapped beside one H were relaxed again too. Five of the nine whose filled level lay over r²SCAN's conduction edge or within 0.3 eV of it gave them to the band, but none of 11 deeper ones. With their electrons kept, their levels moved by 0.05 eV (root mean square; 3% of r²SCAN's gap). With the hydroxyl, 13 r²SCAN levels differed in VASP by 0.02 eV (2% of the gap), and 11 lay on average 0.57 eV over the RPA's, HSE06's 0.36 over, DD-PBE0's 0.04 under and HISS's 0.06 over (19, 12, 1 and 2% of G₀W₀'s gap). The correction for images puts its whole charge at the H, which by a model of two point charges lowers its level by about 0.02 eV.", "lab_check": "Nothing that this method gives for defects in this film has been checked against measurements. Against six measured amorphous oxides with Sn or Mg, HSE06's gaps were on average 31% too narrow, and HISS's and DD-PBE0's 12 and 15% off (root mean squares). What follows is of the same method in oxides of In, Ga and Zn alone. We found no measured thermodynamic level or formation energy of this defect in an amorphous film, so those and their trends with composition are unchecked. r²SCAN and HSE06 make H a shallow donor in crystalline ZnO, In₂O₃ and β-Ga₂O₃, as H or muonium is observed to be, while DD-PBE0 and HISS put its (+1/−1) level 0.3 eV under β-Ga₂O₃'s conduction edge. In dense amorphous InGaZnO₄ each method makes the lowest H⁺ stabler than the lowest H⁻ up to the conduction edge, in all eight cells, and in HSE06 no neutral atom was stable at any of 58 sites, as measured carriers and muons imply. A hydroxyl beside two trapped electrons, which was searched after that check, is stabler than the cell's lowest H⁺ at the edge in one of them in DD-PBE0 and HISS, and in none in r²SCAN or HSE06. With no bar set, H⁻'s filled level there (at the 50 or so sites where it stood out from the valence band) was on average 27% shallower in HSE06 than a measured state that grows with H but may be OH's, and 3 to 6% deeper in HISS and DD-PBE0. Five of hydrogen's harmonic wavenumbers in crystalline ZnO and In₂O₃ were 5.3% from measured ones in r²SCAN (root mean square, with the stretches' anharmonicity taken out), which just misses our bar of 5%. HSE06's gap of amorphous InGaZnO₄ is 21% under measured ones, and DD-PBE0's and HISS's are 8 to 9% over.", "cell": {"atoms": "Al10 Sn20 Zn40 O95", "side_Å": 12.63, "film's_density_g/cm³": 5.56}, "site": "cell 1, site 70, an O that was chosen at random, apart from its cell's others", "cell's_gap_eV": {"r²SCAN": 1.53, "HSE06": 2.68, "DD-PBE0": 3.75, "HISS": 3.61, "HSE06, relaxed": 2.73}, "calculated_static_permittivity_in_the_correction": 12.4, "charges": [{"charge": "+1", "starting_structures": "57, of which 14 went to another place or bonding", "hydrogen_is": "a hydroxyl", "hydrogen": [{"nearest_O_Å": 0.989, "next_O_Å": 1.68, "between_those_O_Å": 2.66, "nearest_O's_metals": "Zn at 1.99 Å (4 O), Sn at 2.11 Å (6 O), Sn at 2.48 Å (6 O)", "Bader_charge_e": 0.63}], "from_the_chosen_site_Å": 2.82, "film's_change": {"furthest_move": "O by 1.36 Å", "move_over_0.5_Å": "7 O and 2 Zn", "bonds_broken": "2 Sn–O and 4 Zn–O", "bonds_made": "1 Sn–O and 4 Zn–O"}, "atoms_within_3.5_Å_xyz": "H 0.00 0.00 0.00; O -0.95 -0.26 -0.12; O 1.64 0.38 -0.05; Zn -1.77 -0.93 1.57; O -0.49 2.39 -0.87; Sn -1.81 1.03 -1.56; O 0.53 -2.02 -1.72; Sn 2.26 -1.37 -0.76; Zn 2.04 0.61 1.86; O 0.27 0.84 2.77; Sn 1.52 2.40 -0.63; Sn -1.46 -2.20 -1.57; O 1.58 -2.63 0.77; O -2.43 -2.33 0.23; O 1.71 2.57 1.42; O -0.59 -1.86 2.79; O -0.60 0.46 -3.39", "H's_wavenumbers_cm⁻¹": [3217, 1134, 950], "formation_energy_eV": {"r²SCAN": -0.65, "HSE06": -0.57, "DD-PBE0": -0.19, "HISS": -0.5, "HSE06, relaxed": -0.51}, "of_which_the_images'_correction_in_r²SCAN_eV": 0.11}, {"charge": "0", "searched_without": "any start from the hydroxyl beside trapped electrons, which with one electron may be a form too, and the lowest", "starting_structures": "2, of which 1 trapped their charge elsewhere in the film and 1 gave electrons to the conduction band", "no_form": "r²SCAN found none here, and the hybrids weren't tried."}, {"charge": "−1", "searched_as": "H⁻ on metal", "starting_structures": "45, of which 3 gave electrons to the conduction band and 4 went to another place or bonding", "hydrogen_is": "H on metal", "hydrogen": [{"nearest_O_Å": 2.599, "its_metals": "Sn at 1.76 Å (5 O)", "Bader_charge_e": -0.41}], "from_the_chosen_site_Å": 2.4, "film's_change": {"furthest_move": "O by 0.58 Å", "move_over_0.5_Å": "1 O"}, "atoms_within_3.5_Å_xyz": "H 0.00 0.00 0.00; Sn 1.46 -0.98 -0.09; O 0.74 -1.84 1.68; O 1.99 0.22 -1.69; O -2.60 -0.35 0.82; O 0.75 -2.42 -1.42; O 1.14 2.67 0.27; Zn 0.10 -0.37 2.93; Al -2.82 -0.39 -0.92; O 2.95 -0.01 0.97; Zn -0.23 -1.43 -2.78; O -2.03 -1.74 -1.78; Zn -2.40 1.26 1.80; O 1.01 1.46 2.74; O -2.50 1.10 -1.87; Sn 1.88 2.31 -1.63; O 0.09 2.53 -2.38", "H's_wavenumbers_cm⁻¹": [1719, 801, 533], "highest_filled_Kohn–Sham_level_with_over_8%_on_H,_where_near_or_over_the_valence_edge_eV": {"HSE06": -2.42, "DD-PBE0": -3.48, "HISS": -3.31, "HSE06, relaxed": -2.48}, "formation_energy_eV": {"r²SCAN": 0.71, "HSE06": 0.57, "DD-PBE0": 0.1, "HISS": 0.19, "HSE06, relaxed": 0.52}, "of_which_the_images'_correction_in_r²SCAN_eV": 0.11, "to_add_for_a_free_energy_eV": {"for its H, against 0.05 bar of H₂": {"100 °C": 0.3, "250 °C": 0.42}}}, {"charge": "−1", "searched_as": "a hydroxyl beside two trapped electrons", "starting_structures": "124, of which 30 went to another place or bonding, 40 gave electrons to the conduction band and 7 trapped their charge elsewhere in the film. The structure given was relaxed from a minimum of another search in this cell", "hydrogen_is": "a hydroxyl", "hydrogen": [{"nearest_O_Å": 0.974, "next_O_Å": 2.14, "between_those_O_Å": 3.04, "nearest_O's_metals": "Sn at 2.06 Å (6 O), Zn at 2.07 Å (5 O)", "Bader_charge_e": 0.6}], "trapped_electrons": {"of_the_highest_filled_level": "Sn with 3 O has 33% (and gains 1.11 e)"}, "from_the_chosen_site_Å": 2.81, "film's_change": {"furthest_move": "O by 1.67 Å", "move_over_0.5_Å": "11 O, 5 Zn, 1 Sn and 1 Al", "bonds_broken": "1 Al–O, 4 Sn–O and 7 Zn–O", "bonds_made": "1 Sn–O and 5 Zn–O"}, "atoms_within_3.5_Å_xyz": "H 0.00 0.00 0.00; O 0.97 0.04 0.08; O -1.83 -0.70 -0.85; Sn 1.73 0.17 -1.82; O -0.10 0.90 -2.43; Zn 1.81 1.86 0.59; Sn 0.69 -2.43 1.27; O 0.17 2.33 1.70; Zn -2.82 0.82 -0.36; O 0.72 -1.50 -2.47; Sn -1.23 -0.79 -2.81; O 2.23 2.05 -1.38; O -1.58 0.14 2.98; O 1.44 -0.37 3.13", "H's_wavenumbers_cm⁻¹": [3588, 954, 771], "trapped_electrons'_Kohn–Sham_level_eV": {"r²SCAN": -0.59, "HSE06": -1.25, "DD-PBE0": -2.2, "HISS": -1.8, "HSE06, relaxed": -1.31}, "formation_energy_eV": {"r²SCAN": 0.39, "HSE06": -0.05, "DD-PBE0": -0.58, "HISS": -0.67, "HSE06, relaxed": -0.1}, "of_which_the_images'_correction_in_r²SCAN_eV": 0.13, "relaxed_at_+1,_in_r²SCAN_at_the_lower_cutoff": {"over_the_form_given_at_+1_eV": 1.02, "film's_furthest_atom_from_its_first_place_Å": 1.7}}], "level_(+1/−1)_from_the_conduction_edge_eV": {"r²SCAN": 0.52, "HSE06": 0.26, "DD-PBE0": -0.19, "HISS": -0.09, "HSE06, relaxed": 0.2}, "that_level_with_each_form_at_−1_eV": {"searched as H⁻ on metal": {"r²SCAN": 0.68, "HSE06": 0.57, "DD-PBE0": 0.15, "HISS": 0.35, "HSE06, relaxed": 0.51}, "searched as a hydroxyl beside two trapped electrons": {"r²SCAN": 0.52, "HSE06": 0.26, "DD-PBE0": -0.19, "HISS": -0.09, "HSE06, relaxed": 0.2}}, "stable_charge_at_the_conduction_edge,_before_any_hop": {"r²SCAN": "+1", "HSE06": "+1", "DD-PBE0": "−1", "HISS": "−1", "HSE06, relaxed": "+1"}, "those_methods_agree_on_it": false, "repeats": [{"method": "Exact exchange with RPA correlation in our DFT code, on r²SCAN's orbitals, with a screening cutoff of 200 eV and at the same k-point and structures. The program warns of so coarse a mesh, but in one InGaZnO₄ cell a 2×2×2 one moved a level and two barriers by under 0.01 eV (about 1% of a barrier). The gap and the edge are G₀W₀'s, on r²SCAN, with a 2×2×2 mesh and a screening cutoff of 100 eV, and the images' correction is r²SCAN's.", "cell's_gap_eV": 3.27, "level_(+1/−1)_with_the_first_form_at_−1,_from_the_conduction_edge_eV": 0.0}], "notes": ["In the second form at −1, the film doesn't go back once the defect is undone, but in r²SCAN stays 0.80 eV over where it began.", "The second search at −1 passed over 1 of its lowest minima, as undoing such a one left the glass itself lower."], "note_on_the_runs": "A run of rough relaxations has up to four, with the time of all and the steps of the longest.", "run_times": ["rough r²SCAN relaxations of a search, in our DFT code, 68 runs (165 to 166 atoms): 58 to 1,650 s each on 4 vCPUs (AMD EPYC, AMD EPYC 9755, Intel Xeon).", "relaxations with a learned potential, and not DFT, 2 runs (166 atoms): 4 to 6 s each on one shared H100.", "r²SCAN relaxation and single point, in our DFT code, 6 runs (165 to 166 atoms): 167 to 521 s each on 8 vCPUs (AMD EPYC, AMD EPYC 9755, Intel Xeon).", "single points in HSE06, DD-PBE0, HISS, with the search for lower states, in our DFT code, 3 runs (165 to 166 atoms): 607 to 1,815 s each on 16 vCPUs (AMD EPYC, Intel Xeon).", "HSE06 relaxation and single point, in our DFT code, 3 runs (165 to 166 atoms): 340 to 410 s each on 16 vCPUs (AMD EPYC).", "r²SCAN force constants by finite differences, in our DFT code, 3 runs (166 atoms): 289 to 720 s each on 8 vCPUs (AMD EPYC, AMD EPYC 9755, Intel Xeon).", "the molecule H₂ in each method, in our DFT code (2 atoms): 43 s on one H200.", "single points in HSE06, DD-PBE0, HISS, with the search for lower states, in our DFT code (166 atoms): 38 s on one H100.", "HSE06 relaxation and single point, in our DFT code (166 atoms): 27 s on one H100.", "single point with r²SCAN, then GW, in our DFT code (165 atoms): 39 s on one H100.", "single point with r²SCAN, then the RPA, in our DFT code, 2 runs (166 atoms): 82 to 86 s each on one H100.", "single points in r²SCAN, HSE06, DD-PBE0, HISS, with the search for lower states, in our DFT code (165 atoms): 2,379 s on 32 vCPUs (AMD EPYC).", "single points in HSE06, with the search for lower states, in our DFT code (165 atoms): 39 s on one H100."]}